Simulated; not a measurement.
{"formula": "Ba2Cu(PO4)2", "space_group": "C2/m", "property": "band gap and magnetic moments under pressure", "method": {"name": "r²SCAN, from cells of slightly less and more volume with the shape and atoms relaxed, at 0 K", "program": "dft", "known_error": "In our tests of r²SCAN on nine mostly stiff crystals without moments, the gap's dE/d ln V was on average 1.0 eV from the measured one and its dE/dP 7 meV per GPa, though a soft crystal's error per GPa can be many times that, and those tests say nothing of a magnet's slopes."}, "notes": ["The remaining notes are on the crystal's structure and ground state.", "r²SCAN can choose the wrong magnetic order, or give one to a crystal that really has none."], "caution": "Some of these results are doubtful; see the notes after them.", "values": {"gap_slope_with_pressure_meV_per_GPa": 12.9, "gap_slope_with_log_volume_eV": -0.85, "least_direct_gap_slope_with_log_volume_eV": -0.91, "log_moment_slope_with_log_volume": 0.05, "hydrostatic_bulk_modulus_GPa": 65.7}, "structure": {"cell": {"a": 12.198, "b": 5.144, "c": 6.894, "beta": 105.61}, "sites": [["Ba", "4i", 0.3261, 0, 0.2854], ["Cu", "2a", 0, 0, 0], ["P", "4i", 0.3673, 0, 0.7987], ["O", "4i", 0.2455, 0, 0.6585], ["O", "4i", 0.4539, 0, 0.6768], ["O", "8j", 0.1215, 0.256, 0.0624]], "relaxed_in": "r²SCAN", "starting_structure": "a calculated one from the Materials Project"}, "ground_state": {"method": "r²SCAN", "program": "dft", "energy_above_hull_meV_per_atom": 0, "band_gap_eV": 1.89, "magnetic_order": "antiferromagnetic"}, "notes_on_the_results": {"notes": ["With 2% less and more volume (steps of 0.02 in ln V), and the shape and atoms relaxed, in the same magnetic order, the pressure changes by +1.38 and −1.25 GPa, which is a bulk modulus of 65.7 GPa. Each 1% of volume changes a by 0.31%, b by 0.21% and c by 0.46%, and the angles too.", "The r²SCAN gap changes by +17 meV when squeezed and by −17 meV when stretched, so dE/d ln V is −0.85 eV and dE/dP is 12.9 meV per GPa.", "The least direct gap changes by +18 meV when squeezed and by −19 meV when stretched, so its dE/d ln V is −0.91 eV and its dE/dP is 13.9 meV per GPa.", "The integral of the spin density's size, which is 0.08 μB per atom, changes by −0.10% when squeezed and by +0.10% when stretched, so d ln m/d ln V is 0.05.", "A slope of under 1 eV in the volume is within the method's error, so even its sign is unsure.", "The remaining notes are on the crystal's structure and ground state.", "Without a U, the gap in r²SCAN of a compound with moments on an open d shell can be several times too narrow."]}, "run_times": {"this_property": ["r²SCAN relaxation in a fixed cell, 9 runs (26 atoms, 108 k-points, spin-polarised): from 42 s to 84 s (both of those: 5 steps) on 16 vCPUs (AMD EPYC), summing to 8.1 min.", "r²SCAN single point with band energies, 3 runs (26 atoms, 108 k-points, bands at 78 k-points, spin-polarised): 38 to 50 s each on 16 vCPUs (AMD EPYC), summing to 2.2 min.", "Together these used 2.7 vCPU-hours."]}}